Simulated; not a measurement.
{"material": "amorphous SiO₂/largely crystalline HfO₂ with an oxide layer of 75% W and 25% Y", "family": "dipole layers between amorphous silica and largely crystalline hafnia", "design": {"dopant": "Y", "codopant": "W", "share": 75}, "added_cations_1e14_per_cm2": {"W": 5.44, "Y": 1.81}, "method": "Learned potentials made this structure. NEP89 quenched the two films, and PET-MAD relaxed them, and then, with every mass set to 25 u, melted the middle of the stack at 5000 K, held it at 3200 K for 4.5 ps, cooled it to 1400 K in 9 ps and then to 100 K, and relaxed it. r²SCAN at 500 eV (PAW, Γ point, dipole correction) then relaxed it for up to 12 steps, towards 0.12 eV/Å. Atoms tagged 0 stayed where the potentials put them, and those tagged 2 moved as one body. The undoped stacks' and crystalline oxides' values were calculated beforehand in the DFT code, with the same PAW files. A threshold shift is the vacuum step of a blank, which is the same stack with a layer of HfO₂, less this stack's.", "check_against_measurements": "This method missed its check: for six elements, differences between mean shifts were 0.32 V off, where 0.25 was allowed and predicting no change gives 0.44. That supports a large change's direction, and not its size. The other quantities are unchecked. No measured shift was compared for W. Measured with Y alone, in other stacks: −0.14 V for 0.1 nm of its oxide, and −0.22 V for 0.7 nm (Zheng et al., IEEE Transactions on Electron Devices, 2022).", "limits": "There is no silicon channel, gate metal or fixed charge, and the layer was put at the interface by hand. The potentials have no explicit long-range electrostatics. PET-MAD's energies favour large dipoles more than r²SCAN's do, so it probably exaggerates differences between layers. The slab's free faces can set its gap. The melt's height is fixed by an assumed volume for each oxide, which the added thickness mostly repeats.", "note": "This is one small glass. Its step scatters from glass to glass by 0.6 to 1.2 V, depending on the layer, so only the mean of many is a prediction. A state's shares are as the DFT code divides it among the atoms, and another division would give other shares.", "zero_of_the_shifts": "The blank only adds HfO₂ to HfO₂, which should shift nothing, yet its vacuum step lies 0.26 ± 0.05 V from that of the stack with no layer, for an unknown cause. So the zero of these shifts is unsure by about that much, and those from the blank were mostly more negative than the measured ones. This layer's mean shift is negative from the blank and positive from the stack with no layer, so the calculation doesn't show which way it moves a threshold.", "threshold_shift_of_all_cells_V": {"mean": -0.235, "standard_error": 0.076, "cells": 127, "mean_from_the_stack_with_no_layer": 0.027}, "r2SCAN": {"vacuum_step_hafnia_less_silica_eV": -1.765, "slab_gap_eV": 2.452, "highest_filled_state_shares": {"O": 0.94, "Si": 0.0, "Hf": 0.0, "W": 0.01, "Y": 0.05}, "lowest_empty_state_shares": {"O": 0.38, "Si": 0.0, "Hf": 0.04, "W": 0.58, "Y": 0.0}, "threshold_shift_V": 0.303, "largest_force_left_eV_per_angstrom": 0.101, "dopants": {"W": {"effective_coordination_number": 4.43, "oxygen_bond_angstrom": 1.83, "share_of_its_oxygens_on_Si": 0.04, "share_of_its_oxygens_on_Hf": 0.68}, "Y": {"effective_coordination_number": 4.49, "oxygen_bond_angstrom": 2.179, "share_of_its_oxygens_on_Si": 0.11, "share_of_its_oxygens_on_Hf": 0.11}}, "Si_O_Si_bridges": 47, "oxygens_on_one_Si": 2, "O_O_bonds": 0}, "structure_from_the_learned_potentials": {"cell_angstrom": [10.5, 10.5, 31.0], "elements": "O Si O O O O O O O O O O O Si Si Si O O Si Si O O O O Si Si O Si Si O Si O Si O O O O Si O Si Si O O O Si O O O O O Si O O O O O O O Si O Si O Si O O Si Si Si Si O O O Hf O O Hf Hf O O O O O O O O O O O O Hf O O O Hf O Hf O O O O O O Hf O Hf O O Hf Hf Hf O O Hf O O O Hf Hf O O O O Hf O Hf Hf O Hf O Hf O Hf O O Hf Hf O O O Hf O O O Hf O O O O O O O W W O O O O W O O W O O O O O O O W Y Y W O", "tags": "01100111000100001100110111110001100100111000001010010110000111100011001111121122222111212221111211212221112211212222112211212122112221122211121211111111111111111111111111111", "positions_angstrom": [[9.02, 7.674, 6.375], [6.442, 7.769, 13.594], [1.37, 5.053, 10.163], [6.569, 7.898, 8.985], [5.704, 0.952, 8.027], [2.397, 8.917, 12.998], [5.203, 6.795, 13.107], [2.319, 1.855, 10.001], [7.184, 9.766, 6.437], [5.627, 4.313, 5.809], [6.888, 3.154, 7.694], [9.934, 5.716, 12.076], [9.786, 10.264, 6.335], [10.114, 6.482, 6.713], [3.222, 9.884, 6.655], [6.782, 3.162, 6.066], [7.873, 7.127, 13.151], [6.254, 7.594, 18.033], [4.653, 4.762, 7.075], [9.652, 3.538, 6.35], [6.053, 6.32, 10.792], [10.369, 8.049, 12.948], [3.261, 10.345, 8.207], [5.659, 2.74, 10.078], [5.014, 5.776, 11.857], [2.279, 6.39, 10.177], [2.046, 9.834, 10.462], [9.188, 7.212, 12.206], [9.175, 4.836, 8.972], [6.327, 1.685, 5.575], [5.993, 0.391, 6.503], [6.95, 9.956, 10.578], [2.751, 10.042, 11.919], [0.166, 2.249, 6.208], [3.303, 5.57, 6.65], [1.068, 3.396, 12.072], [5.41, 5.811, 8.041], [2.508, 6.942, 7.067], [4.342, 10.112, 11.556], [5.268, 2.794, 11.653], [7.757, 8.774, 9.731], [2.224, 7.022, 8.66], [3.272, 8.268, 6.575], [9.987, 6.098, 8.305], [8.67, 9.215, 6.866], [1.891, 0.118, 6.034], [8.679, 7.903, 10.794], [4.352, 3.371, 7.911], [6.0, 1.44, 12.234], [10.084, 5.055, 5.903], [0.534, 0.724, 6.738], [9.577, 4.006, 10.308], [1.067, 7.062, 6.356], [2.107, 0.943, 12.472], [5.59, 4.281, 12.249], [8.748, 9.251, 8.487], [8.274, 3.358, 5.494], [9.363, 3.619, 7.933], [5.638, 2.512, 8.5], [3.674, 2.866, 11.937], [5.937, 10.326, 11.831], [1.528, 7.434, 11.107], [0.247, 4.581, 11.224], [4.597, 10.316, 5.935], [0.81, 0.624, 8.367], [6.348, 6.304, 9.241], [2.23, 2.281, 11.57], [1.452, 7.61, 12.735], [2.168, 0.381, 9.257], [7.698, 5.417, 9.236], [6.332, 9.296, 13.023], [3.643, 5.896, 10.958], [0.476, 7.714, 19.895], [5.114, 6.504, 20.46], [8.464, 5.838, 16.979], [1.942, 0.79, 25.073], [1.947, 10.293, 21.424], [4.81, 5.85, 16.268], [3.691, 7.189, 25.505], [3.691, 9.996, 25.446], [7.19, 9.998, 25.453], [7.193, 1.94, 25.504], [3.692, 4.747, 25.451], [7.416, 0.859, 21.465], [9.194, 3.607, 19.597], [10.381, 5.703, 15.402], [8.932, 4.793, 23.497], [0.198, 6.347, 18.288], [8.941, 7.515, 23.69], [8.941, 0.793, 25.076], [5.44, 10.041, 23.492], [4.759, 3.905, 19.701], [3.597, 2.158, 18.387], [5.692, 10.477, 21.44], [0.309, 8.841, 21.682], [1.942, 6.041, 25.078], [2.101, 9.12, 19.704], [7.22, 6.172, 21.781], [8.931, 10.042, 23.492], [1.995, 1.269, 20.064], [7.19, 4.749, 25.459], [5.441, 4.793, 23.497], [5.443, 0.792, 25.077], [0.451, 2.528, 14.945], [5.582, 4.792, 21.41], [3.618, 8.987, 21.852], [3.692, 1.937, 25.503], [0.192, 3.378, 23.978], [0.151, 2.206, 20.059], [1.649, 4.992, 21.433], [1.939, 4.789, 23.495], [0.766, 2.389, 18.07], [3.694, 8.627, 23.975], [1.942, 2.262, 23.686], [5.442, 7.514, 23.692], [1.939, 10.038, 23.49], [3.811, 7.947, 20.012], [8.751, 4.846, 21.276], [0.19, 9.997, 25.443], [0.193, 7.189, 25.503], [7.919, 5.678, 19.529], [3.861, 1.168, 21.535], [0.192, 8.626, 23.974], [1.583, 0.387, 16.445], [7.192, 3.383, 23.981], [8.959, 10.168, 21.31], [7.193, 7.191, 25.506], [3.692, 3.378, 23.977], [0.122, 0.881, 21.664], [8.931, 9.725, 17.931], [0.194, 1.938, 25.503], [8.94, 6.043, 25.081], [5.444, 2.265, 23.692], [2.258, 6.659, 20.514], [6.995, 7.472, 20.208], [5.443, 6.042, 25.082], [8.942, 2.266, 23.69], [0.191, 4.747, 25.449], [4.041, 10.145, 17.901], [2.298, 9.104, 17.205], [7.144, 3.602, 21.807], [1.942, 7.512, 23.688], [3.671, 3.854, 21.872], [7.191, 8.632, 23.978], [1.274, 7.801, 16.036], [6.341, 7.846, 15.217], [0.314, 8.897, 18.113], [2.813, 3.941, 15.908], [8.807, 8.53, 19.768], [6.926, 10.349, 17.814], [0.097, 3.604, 21.801], [10.244, 6.977, 16.625], [5.125, 7.522, 16.618], [3.878, 8.65, 15.883], [9.232, 3.22, 16.94], [2.002, 3.664, 19.999], [5.544, 9.088, 20.001], [8.319, 4.37, 17.959], [5.393, 1.84, 16.593], [1.963, 6.289, 13.436], [5.388, 0.769, 17.987], [8.954, 8.258, 16.461], [9.427, 0.602, 19.439], [7.231, 8.845, 21.846], [10.396, 6.092, 21.109], [5.482, 1.376, 19.738], [3.544, 7.563, 18.054], [6.67, 3.848, 17.751], [3.567, 2.497, 20.166], [4.418, 3.85, 17.17], [1.474, 4.496, 14.496], [0.296, 1.696, 16.49], [9.378, 0.582, 16.513]]}, "structure_after_r2SCAN": {"cell_angstrom": [10.5, 10.5, 31.0], "elements": "O Si O O O O O O O O O O O Si Si Si O O Si Si O O O O Si Si O Si Si O Si O Si O O O O Si O Si Si O O O Si O O O O O Si O O O O O O O Si O Si O Si O O Si Si Si Si O O O Hf O O Hf Hf O O O O O O O O O O O O Hf O O O Hf O Hf O O O O O O Hf O Hf O O Hf Hf Hf O O Hf O O O Hf Hf O O O O Hf O Hf Hf O Hf O Hf O Hf O O Hf Hf O O O Hf O O O Hf O O O O O O O W W O O O O W O O W O O O O O O O W Y Y W O", "tags": "01100111000100001100110111110001100100111000001010010110000111100011001111121122222111212221111211212221112211212222112211212122112221122211121211111111111111111111111111111", "positions_angstrom": [[9.02, 7.674, 6.375], [6.408, 7.769, 13.591], [1.354, 5.06, 10.161], [6.569, 7.898, 8.985], [5.704, 0.952, 8.027], [2.378, 8.918, 12.993], [5.184, 6.793, 13.09], [2.325, 1.854, 9.998], [7.184, 9.766, 6.437], [5.627, 4.313, 5.809], [6.888, 3.154, 7.694], [9.911, 5.716, 12.071], [9.786, 10.264, 6.335], [10.114, 6.482, 6.713], [3.222, 9.884, 6.655], [6.782, 3.162, 6.066], [7.851, 7.132, 13.172], [6.083, 7.554, 18.008], [4.653, 4.762, 7.075], [9.652, 3.538, 6.35], [6.039, 6.316, 10.786], [10.353, 8.046, 12.946], [3.261, 10.345, 8.207], [5.655, 2.737, 10.078], [5.001, 5.767, 11.848], [2.271, 6.392, 10.175], [2.033, 9.836, 10.461], [9.165, 7.216, 12.214], [9.175, 4.836, 8.972], [6.327, 1.685, 5.575], [5.993, 0.391, 6.503], [6.938, 9.954, 10.576], [2.74, 10.042, 11.916], [0.166, 2.249, 6.208], [3.303, 5.57, 6.65], [1.063, 3.397, 12.059], [5.41, 5.811, 8.041], [2.508, 6.942, 7.067], [4.331, 10.11, 11.551], [5.265, 2.791, 11.653], [7.752, 8.777, 9.73], [2.224, 7.022, 8.66], [3.272, 8.268, 6.575], [9.987, 6.098, 8.305], [8.67, 9.215, 6.866], [1.891, 0.118, 6.034], [8.661, 7.904, 10.802], [4.352, 3.371, 7.911], [5.99, 1.435, 12.234], [10.084, 5.055, 5.903], [0.534, 0.724, 6.738], [9.568, 4.004, 10.307], [1.067, 7.062, 6.356], [2.102, 0.947, 12.468], [5.585, 4.278, 12.25], [8.748, 9.251, 8.487], [8.274, 3.358, 5.494], [9.363, 3.619, 7.933], [5.638, 2.512, 8.5], [3.67, 2.868, 11.931], [5.926, 10.324, 11.826], [1.518, 7.435, 11.105], [0.234, 4.586, 11.218], [4.597, 10.316, 5.935], [0.81, 0.624, 8.367], [6.348, 6.304, 9.241], [2.23, 2.281, 11.565], [1.435, 7.61, 12.733], [2.168, 0.381, 9.257], [7.698, 5.417, 9.236], [6.313, 9.294, 13.022], [3.627, 5.88, 10.958], [0.305, 7.67, 19.845], [4.937, 6.498, 20.421], [8.336, 5.845, 16.932], [1.747, 0.777, 25.019], [1.746, 10.264, 21.366], [4.666, 5.826, 16.232], [3.496, 7.176, 25.451], [3.496, 9.983, 25.392], [6.995, 9.985, 25.399], [6.998, 1.926, 25.45], [3.496, 4.734, 25.397], [7.241, 0.839, 21.43], [9.021, 3.592, 19.538], [10.268, 5.679, 15.362], [8.736, 4.78, 23.443], [0.078, 6.303, 18.236], [8.745, 7.502, 23.636], [8.746, 0.78, 25.022], [5.245, 10.028, 23.438], [4.585, 3.884, 19.664], [3.432, 2.123, 18.326], [5.513, 10.464, 21.386], [0.118, 8.818, 21.632], [1.747, 6.028, 25.024], [1.912, 9.091, 19.659], [7.048, 6.155, 21.718], [8.735, 10.029, 23.437], [1.801, 1.242, 20.012], [6.994, 4.736, 25.405], [5.245, 4.78, 23.442], [5.248, 0.779, 25.023], [0.296, 2.529, 14.902], [5.404, 4.783, 21.362], [3.432, 8.976, 21.797], [3.496, 1.924, 25.449], [-0.003, 3.365, 23.924], [-0.04, 2.172, 19.997], [1.478, 4.958, 21.379], [1.744, 4.776, 23.441], [0.598, 2.373, 18.014], [3.498, 8.614, 23.92], [1.747, 2.25, 23.632], [5.246, 7.501, 23.638], [1.744, 10.025, 23.436], [3.632, 7.93, 19.96], [8.579, 4.826, 21.216], [-0.006, 9.984, 25.389], [-0.003, 7.176, 25.449], [7.765, 5.674, 19.475], [3.692, 1.177, 21.462], [-0.003, 8.613, 23.919], [1.444, 0.367, 16.384], [6.996, 3.37, 23.926], [8.774, 10.143, 21.252], [6.998, 7.178, 25.452], [3.497, 3.365, 23.923], [-0.077, 0.861, 21.617], [8.788, 9.684, 17.855], [-0.002, 1.925, 25.448], [8.745, 6.03, 25.027], [5.249, 2.252, 23.637], [2.086, 6.634, 20.484], [6.822, 7.456, 20.145], [5.247, 6.029, 25.027], [8.746, 2.253, 23.635], [-0.005, 4.734, 25.394], [3.883, 10.117, 17.828], [2.159, 9.069, 17.104], [6.959, 3.594, 21.754], [1.746, 7.499, 23.634], [3.471, 3.844, 21.823], [6.996, 8.619, 23.923], [1.133, 7.783, 15.94], [6.236, 7.838, 15.211], [0.158, 8.824, 18.033], [2.723, 3.84, 15.781], [8.637, 8.509, 19.706], [6.781, 10.256, 17.766], [-0.08, 3.581, 21.742], [10.115, 6.962, 16.575], [4.982, 7.5, 16.571], [3.73, 8.61, 15.799], [9.066, 3.214, 16.883], [1.834, 3.646, 19.931], [5.351, 9.088, 19.94], [8.171, 4.37, 17.896], [5.293, 1.781, 16.576], [1.938, 6.282, 13.429], [5.263, 0.7, 17.958], [8.825, 8.24, 16.37], [9.263, 0.566, 19.379], [7.039, 8.829, 21.787], [10.222, 6.067, 21.06], [5.344, 1.351, 19.682], [3.392, 7.554, 17.992], [6.515, 3.866, 17.696], [3.38, 2.488, 20.088], [4.298, 3.78, 17.059], [1.36, 4.478, 14.43], [0.16, 1.672, 16.432], [9.238, 0.566, 16.472]]}, "run_times": ["melt and quench of 2 cells with the learned potential PET-MAD, 64 runs (173 atoms): 2,105 to 6,368 s each on 4 vCPUs (AMD EPYC, Intel Xeon).", "r²SCAN relaxation, 128 runs (173 atoms): 142 to 796 s each on 16 vCPUs (AMD EPYC, Intel Xeon).", "HSE06 single point, 4 runs (173 atoms): 520 to 941 s each on 16 vCPUs (AMD EPYC, Intel Xeon)."]}